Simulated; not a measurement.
{"formula": "Rb3Ta3O6(BO3)2", "space_group": "P-62m", "property": "effective masses", "method": {"name": "r²SCAN without spin–orbit coupling or phonons, as the bare bands' conductivity masses, averaged over each edge's carriers at 300 K", "program": "The DFT code and BoltzTraP2 26.3.1", "known_error": "We have no test on bands as narrow as its holes', whose masses depend strongly on the functional, and whose real carriers often hop as small polarons, while in our tests the electrons' masses of 12 semiconductors were 8% off HSE06's."}, "notes": ["A carrier's mass is the harmonic mean over directions.", "The distance to the next band is the least at one k-point, among the states within 0.1 eV of the edge.", "Spin–orbit coupling on its heavy atoms can change the masses markedly.", "The remaining notes are on the crystal's structure and ground state.", "In a wide-gap oxide of Ti, V, Nb, Ta, Mo or W, the gap in r²SCAN is typically 0 to 15% below the measured edge of absorption, by our tests."], "values": {"electron_mass_mₑ": 0.61, "electron_masses_by_direction_mₑ": {"in the ab plane": 0.86, "along c": 0.39}, "electron_density_of_states_mass_mₑ": 0.63, "effective_density_of_conduction_states_at_300_K_per_cm3": 1.3e+19, "conduction_bottom_at": "Γ", "distance_to_the_next_conduction_band_eV": 0.41, "hole_mass_mₑ": 5.1, "hole_masses_by_direction_mₑ": {"in the ab plane": 12, "along c": 2.4}, "hole_density_of_states_mass_mₑ": 11, "effective_density_of_valence_states_at_300_K_per_cm3": 9.4e+20, "valence_top_at": "A", "distance_to_the_next_valence_band_eV": 0.0}, "structure": {"cell": {"a": 8.865, "c": 3.931}, "sites": [["Rb", "3f", 0.4049, 0, 0], ["Ta", "3g", 0.755, 0, 0.5], ["B", "2d", "1/3", "2/3", 0.5], ["O", "3f", 0.7384, 0, 0], ["O", "3g", 0.1752, 0, 0.5], ["O", "6k", 0.1925, 0.6917, 0.5]], "relaxed_in": "r²SCAN", "starting_structure": "a calculated one from the Open Quantum Materials Database"}, "ground_state": {"method": "r²SCAN", "program": "dft", "energy_above_hull_meV_per_atom": 0, "magnetic_order": "none"}, "notes_on_the_results": {"notes": ["Two bands meet at the valence top, to within 5 meV."]}, "run_times": {"this_property": ["r²SCAN single point with band energies (20 atoms, 54 k-points, bands at 30 k-points): 25 s on 4 vCPUs (Intel Xeon).", "r²SCAN single point with band energies, 4 runs (20 atoms, 54 k-points): from 26 s to 52 s (both of those: bands at 320 k-points) on 16 vCPUs, summing to 2.2 min.", "BoltzTraP2, band interpolation and Boltzmann transport (20 atoms, 8 bands, 285 irreducible k-points): 7 s on 4 vCPUs (AMD EPYC).", "Together these used 38 vCPU-minutes."]}}